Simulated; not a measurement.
{"formula": "Ru5Rh7", "space_group": "Cmmm", "property": "optical response and colour of a metal", "method": {"name": "r²SCAN", "program": "dft", "known_error": "In our tests on 21 metals, its reflectance near 633 nm missed the measured one by 4 percentage points in the median, but by 19 to 28 in copper, TiN and AuAl₂, and in an earlier test by 38 in VN."}, "notes": ["The spectrum is that of independent particles, without local fields or spin–orbit coupling. The free electrons' damping isn't calculated, but taken as 0.1 eV. The transitions between bands are smeared by 0.1 eV, and their lifetimes, which would smooth peaks and dips, are left out.", "A reflectance is a flat surface's at normal incidence, and the colour is that of its mirror reflection in daylight. They and ε are means over polarisations. The film is free-standing and has that mean ε, and the sunlight is AM1.5G. The sphere is far smaller than the wavelength, and a value for a range is a mean over photon energy.", "The lowest plasmon is taken as the first energy at which ε₁ rises through zero with an ε₂ under 2, or under 5 if that zero is sharp. The strongest peak of energy loss can lie far higher. Over 8 eV ε₁ often grazes zero, so the plasmon can be many eV wide, and another zero could have counted. Its energy hasn't been tested against measurement."], "values": {"unscreened_plasma_energy_of_free_electrons_eV": 6.66, "least_unscreened_plasma_energy_over_polarisations_eV": 6.11, "polarisation_of_plasmon_and_onset": "along a", "lowest_plasmon_eV": 9.56, "interband_onset_eV": null, "reflectance_percent": {"450 nm": 77, "550 nm": 80, "633 nm": 81, "650 nm": 81}, "permittivity_at_633_nm": {"ε1": -37, "ε2": 41}, "interband_ε2": {"0.5 eV": 293, "0.75 eV": 125, "1 eV": 79, "1.25 eV": 65, "1.5 eV": 57, "2 eV": 39, "3 eV": 19, "5 eV": 4.0}, "plasmonic_quality_−ε1/ε2_at_633_nm": 0.91, "colour_CIELAB": {"L*": 92, "a*": 0, "b*": 2, "C*": 2}, "sunlight_absorbed_by_an_opaque_piece_percent": 18, "daylight_through_a_10_nm_film_percent": 8, "width_of_hyperbolic_range_eV": 0.0, "absorption_of_a_small_sphere_in_water_um2_per_um3": {"400 to 700 nm": 5.7, "700 to 1350 nm": 1.5}, "mean_interband_ε2_from_800_to_2500_nm": 104}, "structure": {"cell": {"a": 5.363, "b": 16.109, "c": 3.786}, "sites": [["Ru", "2a", 0, 0, 0], ["Ru", "4f", 0.25, 0.25, 0.5], ["Ru", "4i", 0, 0.1669, 0], ["Rh", "2b", 0.5, 0, 0], ["Rh", "4i", 0, 0.3298, 0], ["Rh", "8q", 0.2457, 0.0835, 0.5]], "relaxed_in": "r²SCAN", "starting_structure": "a calculated one from the Alexandria database"}, "ground_state": {"method": "r²SCAN", "program": "dft", "energy_above_hull_meV_per_atom": 37, "magnetic_order": "none"}, "notes_on_the_results": {"notes": ["The free electrons' plasma energy is 6.66 eV (7.5 along a, 6.3 along b and 6.1 along c). The plasmon is given for light polarised along a, where the crystal conducts best. With the transitions between bands, the lowest plasmon lies at 9.56 eV, where that polarisation's ε₁ rises through zero and ε₂, with the free electrons' part, is 1.1.", "For light polarised along a, the ε₂ of the transitions between bands is already over 1 at 0.3 eV, the lowest energy that is looked at, so no onset is given. A clear window, in which it stays under 1 just above the plasmon, is looked for only where the plasmon lies under 5 eV.", "The absorption of a small sphere of it in water has no strong, clear peak between 0.5 and 5 eV, but rises to 55 μm² per μm³ by 5 eV. The sphere's plasmon needs ε₁ near −3.5 and a small ε₂."]}, "run_times": {"this_property": ["r²SCAN single point with independent-particle optics (12 atoms, 384 k-points, 192-point k-mesh for the optics, 216 bands, k·p interpolation between the k-points): 4.5 min on 4 vCPUs (Intel Xeon)."]}}